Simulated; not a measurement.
{"formula": "Y3InSe", "space_group": "Pnma", "property": "Bader charges", "method": {"name": "r²SCAN+rVV10, with Bader's analysis of the density", "program": "our DFT code", "known_error": "In our tests on over 100 crystals, our DFT code's and VASP's mean charges of an element differed by 0.01 e in the median, and by about 0.3 e at most, in perchlorates, where our DFT code's match a calculation with all the electrons."}, "notes": ["Sites are numbered by element in the order of the structure's list, and are given only where an element's atoms differ by 0.05 e or more.", "A Bader charge is not an oxidation state: in a salt it's usually smaller, and in an alloy it also counts how the atoms share the space.", "Our own script averages the atoms' charges, and gives any maximum of the density on a bond between two like atoms of a non-metal or metalloid to those atoms.", "Electrons between the atoms, as in an electride, count as an atom's unless the density has a maximum there."], "caution": "The crystal's structure or ground state is in some doubt; see the notes after the results.", "structure": {"cell": {"a": 9.029, "b": 4.023, "c": 14.997}, "sites": [["Y", "4c", 0.0343, 0.25, 0.1166], ["Y", "4c", 0.1594, 0.25, 0.5164], ["Y", "4c", 0.2952, 0.25, 0.7795], ["In", "4c", 0.4323, 0.25, 0.1731], ["Se", "4c", 0.161, 0.25, 0.9451]], "relaxed_in": "r²SCAN+rVV10", "starting_structure": "a calculated one from the Alexandria database"}, "values": {"mean_charges_e": {"Y": 1.32, "In": -2.22, "Se": -1.75}, "charges_of_unlike_sites_e": {"Y1": 1.31, "Y2": 1.38, "Y3": 1.29}, "mean_basin_volumes_Å3": {"Y": 20.4, "In": 44.4, "Se": 30.6}}, "ground_state": {"method": "r²SCAN+rVV10", "program": "our DFT code", "energy_above_hull_meV_per_atom": 23, "magnetic_order": "ferromagnetic", "kind_of_order_is_decided_in_this_method": false}, "notes_on_the_results": {"notes": ["The remaining notes are on the crystal's structure and ground state.", "The magnetic order is undecided, since a rougher run with opposed spins, which are slight within the atomic spheres, ended near or below parallel spins and wasn't followed up. DFT often gives a metal weak moments that the real one lacks, so this one's may not be real."]}, "run_times": {"this_property": ["Our DFT code, r²SCAN+rVV10 single point with Bader charges (20 atoms, 180 k-points, spin-polarised): 1.7 min on 16 vCPUs (AMD EPYC)."]}}